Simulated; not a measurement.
{"formula": "Ag3CoCl2F6", "space_group": "P-1", "property": "orbital make-up of the electronic states", "method": {"name": "r²SCAN+U (U = 2.3 eV on Co), with Löwdin's projections of the states", "program": "our DFT code", "known_error": "In our tests on eleven compounds of Cr to Ni, VASP's U, which acts on other orbitals than our DFT code's, gave the d states 1 to 9 points more of the valence edge, in one made the lowest empty state another band's, and moved the d states' centre up by up to 0.4 eV and the anion's p down by up to 0.6 in the five where those were compared, while another choice of orbitals often changes a share by 10 to 60% of itself."}, "notes": ["Our DFT code projects the states on free atoms' orbitals, made orthogonal by Löwdin's method, and our own script averages over energy, so counts and shares are approximate.", "A shell's centre is the mean energy of the middle 80% of its filled states, over all its element's atoms, and its marks are the means around their 10% and 90% points. Its count includes its share of the bonds, so a formally empty shell has one too.", "What a shell has below the lowest energy that is counted, as in the 2s bands of N, O and F, is left out, so its count can be short.", "Energies are from the valence-band top, and states are counted down to −12 eV. A shell may have gaps between its marks, so its centre is a mean and needn't be a level. Weight in a distant band can pull a mark far out, and the centre too.", "The U lowers the filled states of the shell that it acts on and raises the empty ones, so these figures depend on its size.", "The shares of the highest filled and the lowest empty state are means over any states that are degenerate with them. Those within 0.3 eV can differ, since a flatter band nearby can outweigh that state.", "The rest of the states lies in shells that aren't named, such as most elements' outer s, or in no orbital, as between the atoms. Most metals' empty p shells aren't projected on, so their neighbours' counts and shares take in part of that weight.", "The remaining notes are on the crystal's structure and ground state.", "r²SCAN+U can choose the wrong magnetic order, or give one to a crystal that really has none."], "caution": "The crystal's structure or ground state is in some doubt; see the notes after the results.", "structure": {"cell": {"a": 4.909, "b": 6.321, "c": 6.786, "alpha": 64.66, "beta": 85.49, "gamma": 86.15}, "sites": [["Ag", "1a", 0, 0, 0], ["Ag", "1c", 0, 0.5, 0], ["Ag", "1f", 0.5, 0, 0.5], ["Co", "1g", 0, 0.5, 0.5], ["Cl", "2i", 0.3496, 0.1845, 0.1262], ["F", "2i", 0.1851, 0.6273, 0.6772], ["F", "2i", 0.2198, 0.1987, 0.6141], ["F", "2i", 0.2322, 0.6373, 0.2638]], "relaxed_in": "r²SCAN+U (U = 2.3 eV on Co)", "starting_structure": "a calculated one from the Alexandria database"}, "values": {"filled_shells": {"Ag 4d": {"electrons_per_atom": 9.6, "centre_eV": -2.63, "lower_mark_eV": -4.9, "upper_mark_eV": -0.9}, "Co 3d": {"electrons_per_atom": 6.6, "centre_eV": -5.47, "lower_mark_eV": -7.6, "upper_mark_eV": -1.8}, "Cl 3p": {"electrons_per_atom": 5.4, "centre_eV": -2.92, "lower_mark_eV": -5.2, "upper_mark_eV": -0.7}, "F 2p": {"electrons_per_atom": 5.7, "centre_eV": -3.58, "lower_mark_eV": -5.5, "upper_mark_eV": -1.7}}, "shares_within_0.3_eV_of_the_valence_band_top_percent": {"Ag 4d": 52, "Cl 3p": 31, "F 2p": 11, "Co 3d": 2, "the rest": 3}, "shares_within_0.3_eV_of_the_conduction_band_bottom_percent": {"Ag 4d": 47, "Cl 3p": 26, "F 2p": 21, "Co 3d": 3, "the rest": 3}, "shares_of_the_highest_filled_state_percent": {"Ag 4d": 50, "Cl 3p": 36, "F 2p": 11, "the rest": 3}, "shares_of_the_lowest_empty_state_percent": {"Ag 4d": 45, "Cl 3p": 28, "F 2p": 19, "Co 3d": 6, "the rest": 3}}, "ground_state": {"method": "r²SCAN+U", "program": "our DFT code", "energy_above_hull_meV_per_atom": 36, "magnetic_order": "antiferromagnetic"}, "notes_on_the_results": {"notes": ["The remaining notes are on the crystal's structure and ground state.", "The crystal's relaxation began in space group C2/m with 12 atoms in the primitive cell, and didn't keep that symmetry.", "The electrons with a U may settle in several states, and this is the lowest that a search found in this cell.", "The crystal has moments on Ag, which has no U, and in our tests on such compounds so narrow a gap in r²SCAN+U was typically a seventh of HSE06's."]}, "run_times": {"this_property": ["Our DFT code, r²SCAN+U single point with density of states (24 atoms, 80 k-points, 576-point k-mesh for the density of states, spin-polarised): 3.8 min on 16 vCPUs (Intel Xeon)."]}}